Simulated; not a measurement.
{"formula": "Cu2HgSnTe4", "space_group": "I-42m", "property": "point defect", "of": {"defect": "Te vacancy"}, "method": {"name": "HSE06 supercell at one k-point, with the atoms held where r²SCAN+rVV10 left them after a search in PBEsol, and corrected for its size", "program": "VASP 6.6.1, with our DFT code for the band gap and the permittivities, and pydefect 0.10.1 for the correction", "known_error": "Seven anion vacancies' levels were 0.5 eV from measured ones on average; those tests had no host whose gap r²SCAN closes."}, "notes": ["Charges from +2 to 0 were calculated, in a supercell of 48 atoms whose images lie 11.6 Å apart. There, at one mean-value k-point, away from Γ, VASP relaxed six defect structures with PBEsol, and then, with r²SCAN+rVV10, the best at each charge that the defect held. A relaxation stops, often at its first step in the second functional, once it is predicted to gain under 4 meV more in the first or 8 meV in the second, and that gain is counted. One that runs out of steps may have up to 50 meV left. The size correction (after Kumagai and Oba) uses a static permittivity of 13.0 to 14.7 by axis, from our DFT code's perturbation theory with r²SCAN. That functional gives this crystal next to no gap, so the permittivity is a rough one, from a coarse k-mesh that avoids the points of high symmetry, and with the response to a field in HSE06.", "The remaining notes are on the crystal's structure and ground state.", "r²SCAN+rVV10 puts Cu's and Ag's filled d levels too high, so such a compound's gap is typically 0.6 to 1.1 eV too narrow, and can close."], "caution": "Some of these results are doubtful; see the notes after them.", "structure": {"cell": {"a": 6.22, "c": 12.295}, "sites": [["Cu", "4d", 0, 0.5, 0.25], ["Hg", "2a", 0, 0, 0], ["Sn", "2b", 0, 0, 0.5], ["Te", "8i", 0.2476, 0.2476, 0.3574]], "relaxed_in": "r²SCAN+rVV10", "starting_structure": "a calculated one from the Materials Project"}, "values": {"host_band_gap_eV": 0.39, "stable_charges": [0], "further_charges_may_be_stable": true, "transition_levels": []}, "ground_state": {"method": "r²SCAN+rVV10", "program": "our DFT code", "energy_above_hull_meV_per_atom": 2, "magnetic_order": "none"}, "notes_on_the_results": {"notes": ["VASP then ran HSE06 on one of the defect's structures and on the perfect cell, with the atoms held. Those are the states that were stable in r²SCAN or might become so, and the hybrid hasn't tested any other charge. The valence-band top is the perfect cell's highest level, moved by r²SCAN's step from its k-point to the true top, and the gap of 0.4 eV is HSE06's by our DFT code. Spin–orbit coupling is left out, and may narrow that gap by up to a few tenths of an eV.", "The defect is neutral at every Fermi level, with no level found in the gap. No positive state was found to be stable in the gap. No negative state was found to be stable in the gap.", "Counting from the valence-band top, the study from r²SCAN+rVV10's energies, in the same gap, has no level in the gap.", "At a charge of 0, its 2 nearest Cu (at first 2.57 Å away) move about 0.6 Å outwards, its nearest Sn (at first 2.80 Å away) moves about 0.7 Å inwards, and its nearest Hg (at first 2.83 Å away) moves about 0.5 Å outwards.", "No run was made at a negative charge, since the search stops where PBEsol shows no level of the defect's own for more electrons, so such a state isn't ruled out.", "In r²SCAN+rVV10 the crystal's bands meet or nearly do, so its step to the valence-band top is rough."]}, "run_times": {"this_property": ["Our DFT code, r²SCAN single point, 2 runs (8 atoms): 10 s (36 k-points) and 32 s (392 k-points) on 4 vCPUs (Intel Xeon).", "Our DFT code, r²SCAN single point with band energies, 2 runs (8 atoms, 200 k-points): 13 s (bands at 100 k-points) and 20 s (bands at 301 k-points) on 16 vCPUs (AMD EPYC).", "Our DFT code, r²SCAN single point with band energies, 2 runs (8 atoms): 13 s (75 k-points, bands at 4 k-points) and 23 s (200 k-points, bands at 7 k-points) on 4 vCPUs (Intel Xeon).", "Our DFT code, HSE06 single point with band energies, 2 runs (8 atoms, 75 k-points): 35 s (bands at 1 k-point) and 80 s (bands at 3 k-points) on 16 vCPUs (AMD EPYC).", "Our DFT code, HSE06 single point (8 atoms, 75 k-points): 46 s on 16 vCPUs (AMD EPYC).", "Our DFT code, r²SCAN DFPT permittivity and Born charges with their ground state, stopped by an error (8 atoms, 32 k-points): 15 s on 16 vCPUs (AMD EPYC).", "Our DFT code, HSE06 DFPT permittivity and Born charges with their ground state (8 atoms, 32 k-points): 32 min on 16 vCPUs (AMD EPYC).", "Our DFT code, r²SCAN DFPT Γ-point phonons with their ground state (8 atoms, 32 k-points): 43 min on 4 vCPUs (Intel Xeon).", "pydefect, finite-size charge corrections, 3 runs: 2 to 3 s each on 4 vCPUs (Intel Xeon), summing to 8 s.", "Its runs, timed or not, include those on the perfect crystal, and the semilocal search for the defect's structures."]}}